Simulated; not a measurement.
{"formula": "RbLi2ScBr6", "space_group": "R-3", "property": "spin–orbit splittings at the band edges", "method": {"name": "r²SCAN with spin–orbit coupling", "program": "dft", "known_error": "In our tests on 11 semiconductors with no atom heavier than tellurium, r²SCAN's split-off energies were typically 5% under the measured ones (in Carrier and Wei, arXiv:cond-mat/0403409), while its gaps are usually too narrow, and its spin splittings have had only one test against measurement (Sakano et al., arXiv:1205.3005)."}, "notes": ["The bands, and so the gap, were made self-consistent with spin–orbit coupling, with no atom moved.", "The crystal has an inversion, which with time reversal keeps every level twofold, so no band's spins are split.", "Coordinates of k are in the reciprocal axes of the conventional cell.", "The remaining notes are on the crystal's structure and ground state.", "The gap of a halide in r²SCAN+rVV10 is typically 25 to 35% too narrow, by our tests."], "structure": {"cell": {"a": 6.721, "c": 24.18}, "sites": [["Rb", "3a", 0, 0, 0], ["Li", "6c", 0, 0, 0.169], ["Sc", "3b", 0, 0, 0.5], ["Br", "18f", 0.0037, 0.3258, 0.4376]], "relaxed_in": "r²SCAN+rVV10", "starting_structure": "a calculated one from the Alexandria database"}, "values": {"r²SCAN_gap_without_the_coupling_eV": 3.68, "r²SCAN_gap_with_the_coupling_eV": 3.51, "valence_top_at": "Γ", "conduction_bottom_at": "zone-boundary point k = (0, 0.5, 1)", "valence_spin_splitting_meV": 0, "valence_spin_splitting_coefficient_α_eV_Å": 0, "conduction_spin_splitting_meV": 0, "conduction_spin_splitting_coefficient_α_eV_Å": 0}, "ground_state": {"method": "r²SCAN+rVV10", "program": "dft", "energy_above_hull_meV_per_atom": 21, "magnetic_order": "none"}, "notes_on_the_results": {"notes": ["Without the coupling, the conduction edge at the zone-boundary point k = (0, 0.5, 1) has three levels within 152 meV. With it, the second pair of levels there lies 115 meV higher than the first, and the third 159 meV higher. The closest fit to one threefold level has a split-off energy of 37 meV. That doesn't count as a value, since unrelated levels can fit so small an energy by chance.", "Without the coupling, the valence edge isn't a threefold level that lies clear of the other bands, so it gets no split-off energy."]}, "run_times": {"this_property": ["r²SCAN single point, 2 runs (10 atoms): 4 s (32 k-points) and 9 s (196 k-points) on 4 vCPUs (AMD EPYC).", "r²SCAN single point with band energies, 2 runs (10 atoms, 32 k-points): 7 s (bands at 25 k-points) and 9 s (bands at 51 k-points) on 4 vCPUs (AMD EPYC).", "r²SCAN+SOC single point with band energies (10 atoms, 32 k-points, with a search for the band edges over many further k-points): 7 s on 16 vCPUs (Intel Xeon).", "Together these used 3.8 vCPU-minutes."]}}